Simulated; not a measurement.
{"formula": "Sc5Ir2", "space_group": "C2/c", "property": "plasma frequency and Fermi velocity", "method": {"name": "r²SCAN", "program": "The DFT code and BoltzTraP2 26.3.1", "known_error": "In our tests on 28 metals, its plasma frequencies missed the measured ones by 13% in the median and were mostly too high, most of all in the magnets Fe and FeSn, at 1.7 and 2.6 times the measured."}, "notes": ["BoltzTraP2 interpolated the bands from 4237 irreducible k-points. The sums over the Fermi surface are at 300 K, without spin–orbit coupling. The plasma frequency is Drude's, unscreened. All electrons are taken to have one mean free path λ, which isn't calculated. Correlations that make electrons heavier are left out."], "values": {"plasma_frequency_eV": 1.61, "rms_fermi_velocity_1e5_m_per_s": 1.55, "resistivity_times_mean_free_path_1e-16_ohm_m2": 32.5, "lowest_plasma_frequency_eV": 1.15, "highest_plasma_frequency_eV": 1.85, "resistivity_times_mean_free_path_along_best_axis_1e-16_ohm_m2": 23.3, "resistivity_times_mean_free_path_along_worst_axis_1e-16_ohm_m2": 61.7}, "structure": {"cell": {"a": 14.464, "b": 6.121, "c": 6.746, "beta": 96.72}, "sites": [["Sc", "4e", 0, 0.0695, 0.25], ["Sc", "8f", 0.0902, 0.3703, 0.921], ["Sc", "8f", 0.2228, 0.0585, 0.3176], ["Ir", "8f", 0.1098, 0.222, 0.5691]], "relaxed_in": "r²SCAN", "starting_structure": "a calculated one from the Alexandria database"}, "ground_state": {"method": "r²SCAN", "program": "dft", "energy_above_hull_meV_per_atom": 37, "magnetic_order": "none"}, "notes_on_the_results": {"notes": ["The plasma frequency is 1.85 eV along b, 1.75 at 10° from the normal to the ab plane and 1.15 at 10° from a, with a root mean square of 1.61. On their own k-mesh, these sums have 0.87 states per eV and atom at the Fermi level.", "The resistivity times λ is 23.3 × 10⁻¹⁶ Ω m² along b, 30.1 at 13° from the normal to the ab plane and 61.7 at 13° from a, with a harmonic mean of 32.5."]}, "run_times": {"this_property": ["r²SCAN single point with band energies, 13 runs (14 atoms, 162 k-points): from 18 s (bands at 69 k-points) to 60 s (bands at 1,059 k-points) on 16 vCPUs, summing to 8.4 min.", "BoltzTraP2, band interpolation and Boltzmann transport, 4 runs (14 atoms, 10 bands): from 3 s (208 irreducible k-points) to 18 s (1,526 irreducible k-points) on 4 vCPUs (AMD EPYC), summing to 29 s.", "BoltzTraP2, band interpolation and Boltzmann transport (14 atoms, 10 bands, 4,237 irreducible k-points): 49 s on 32 vCPUs (Intel Xeon).", "Together these used 2.7 vCPU-hours."]}}